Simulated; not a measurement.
{"formula": "SrMnF4", "space_group": "Cmcm", "property": "magnetocrystalline anisotropy and orbital moments", "method": {"name": "r²SCAN with spin–orbit coupling, in the projected form, by second variation", "program": "dft", "known_error": "On insulators with first-row d³ or high-spin d⁵ ions in our tests, it missed the measured anisotropy by up to 0.35 meV per magnetic atom. On eight of those in the DFT code, second variation missed by up to 0.13 meV, which was half of that crystal's measured value, and gave the wrong sign for one with a tiny anisotropy. r²SCAN has no unique form for spins that can tilt. On 60 random magnets with small cells, in the DFT code but with older PAW data and coarser k-meshes, the spin–orbit part in its multicollinear form, which we trust less, differed from the projected form's by a median of 21%, and had the other sign for 6. In the projected form, second variation came within 10% of self-consistent runs for 56 of the 58 of those that had both."}, "notes": ["Spin–orbit coupling is added to the collinear state by second variation. In r²SCAN the spin moments within atomic spheres are Mn ±4.13 μB. This calculation leaves out the U, so its moments and gap differ from the ground state's. Without spin–orbit coupling, and on a rough k-mesh, the gap is about 2.7 eV.", "The anisotropy is for 0 K, and includes the dipolar energy. We haven't tested the orbital moments against measurements.", "The remaining notes are on the crystal's structure and ground state.", "In our tests on five chlorides and bromides, the gap in r²SCAN with a U was up to 1.5 eV too narrow. We have tested no fluoride, whose gap may be several eV too narrow.", "r²SCAN+U can choose the wrong magnetic order, or give one to a crystal that really has none."], "caution": "The crystal's structure or ground state is in some doubt; see the notes after the results.", "structure": {"cell": {"a": 4.155, "b": 15.953, "c": 5.654}, "sites": [["Sr", "4c", 0, 0.3171, 0.25], ["Mn", "4c", 0, 0.0907, 0.25], ["F", "4a", 0, 0, 0], ["F", "4c", 0, 0.6187, 0.25], ["F", "8f", 0, 0.1904, 0.5096]], "relaxed_in": "r²SCAN+U (U = 1.7 eV on Mn)", "starting_structure": "a calculated one from the Alexandria database"}, "values": {"anisotropy_constant_MJ_per_m3": 0.021, "anisotropy_energy_meV_per_magnetic_atom": 0.012, "easy_axis": "c", "hard_axis": "[1 0.04 0]", "direction_is_clear_of_the_known_error": false, "orbital_moments_μB": {"spins along c": {"Mn": 0.002}, "spins along [−0.58 1 0]": {"Mn": 0.002}}}, "ground_state": {"method": "r²SCAN+U", "program": "dft", "energy_above_hull_meV_per_atom": 87, "magnetic_order": "antiferromagnetic"}, "notes_on_the_results": {"notes": ["In the calculated order, spins are opposed in all of the Mn–Mn pairs at 4.04 Å and in all at 4.16 Å. The real crystal's pattern can be another.", "The easiest direction comes out as c. Spins along [−0.58 1 0] cost 0.0122 meV per magnetic atom more, and along [1 0.04 0], the hardest, 0.0393. The barrier between the first two is K = 0.0209 MJ/m³. K is less than semilocal functionals usually miss by in an insulator, so which direction is easier isn't settled. The order has less symmetry than the crystal, and this is for the domain whose spins are reversed by the shortest step along [1 −1 0] and kept by that along [110].", "In meV per magnetic atom, the energy along [−0.58 1 0] less that along c is made of +0.0048 from spin–orbit coupling in second variation and +0.0075 from the dipolar fields between the atoms (without a sample's shape). Half the change in each element's spin–orbit energy is Sr +0.0007, Mn +0.0023, F +0.0016. That splits what two elements cause together equally between them, and would add up to the first part if second order were exact.", "Orbital moments are means over a site's atoms, projected on orthogonalised (Löwdin) atomic orbitals, in second variation, and positive where parallel to the atom's spin.", "The dipolar part is summed over the spin density of the run without spin–orbit coupling. It leaves out each atom's field on itself, taking an atom to be all the points that lie nearest to it. With touching spheres as the atoms, it would be +0.0117 meV per magnetic atom, in place of +0.0075.", "In its projected form, r²SCAN sees the spin density only along the direction that is being tested, so a tilt of the spins away from that direction has no exchange field.", "The finest k-mesh has 192 points, with a smearing of 0.05 eV. The directions are compared by their free energies at that smearing. The PAW data and the cutoff, of 627 eV, are the defaults of the DFT code.", "The remaining notes are on the crystal's structure and ground state.", "Another structure of this formula, one from Alexandria in space group I4_1/a, lies 57 meV per atom below the crystal."]}, "run_times": {"this_property": ["r²SCAN single point (24 atoms, 24 k-points, spin-polarised): 13 s on 4 vCPUs (Intel Xeon).", "NumPy and SciPy, dipolar sum over the spin density: 12 s on 4 vCPUs (Intel Xeon).", "r²SCAN single point with force-theorem magnetic anisotropy, continued from the converged state, 2 runs (24 atoms, 24 k-points, spin-polarised): 76 s and 3.6 min (192-point k-mesh for the non-self-consistent bands) on 4 vCPUs (Intel Xeon).", "Together these used 21 vCPU-minutes."]}}